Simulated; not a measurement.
{"formula": "CsNb6I11", "space_group": "P6_322", "property": "magnetic ground state among collinear orders", "method": {"name": "r²SCAN+rVV10", "program": "dft", "known_error": "On insulators without a U in our tests, it told rightly whether a magnet has a net moment or is an antiferromagnet in 124 of 135, missed measured ordered moments by 0.4 μB on average, and gave an order to 9 of 22 that really have none. Its competing phases and elements may have used any of our builds. Put on one zero, their energies agreed within 0.13 meV per atom in nine of ten, but about one magnetic run in fifty ended in another state."}, "notes": ["The moments are spins alone, and a site's is that within a sphere whose radius is about 0.4 of its atom's shortest bond. That holds only a third to three quarters of a 4d or 5d ion's spin.", "The values with spin–orbit coupling rest on a further run, with no atom moved and the spins started along c. All the others leave it out.", "Without a U, the gap in r²SCAN+rVV10 of a compound with moments on an open d shell can be several times too narrow."], "caution": "Some of these results are doubtful; see the notes after them.", "values": {"magnetic_order": "antiferromagnetic", "kind_of_order_is_decided_in_this_method": true, "net_moment_μB_per_formula_unit": 0.0, "site_moments_μB": {"Nb": [0.57, -0.57, 0.53, -0.53, 0.46, -0.46]}, "with_spin_orbit": {"sizes_of_spin_moments_μB": {"Nb": {"from": 0.46, "to": 0.57}}}, "without_it_on_the_same_k_points": {"sizes_of_spin_moments_μB": {"Nb": {"from": 0.46, "to": 0.57}}}, "list_of_orders": [{"order": "spins opposed in 2/3 of the Nb–Nb pairs at 2.77 Å and 1/3 at 5.16 Å", "energy_meV_per_magnetic_atom": -12.2}, {"order": "the ground state's order (spins opposed in 2/3 of the Nb–Nb pairs at 2.77 Å and all at 5.16 Å)", "energy_meV_per_magnetic_atom": -12.1}, {"order": "spins opposed in 2/3 of the Nb–Nb pairs at 2.77 Å and none at 5.16 Å", "energy_meV_per_magnetic_atom": -12.1}, {"order": "spins opposed in 2/3 of the Nb–Nb pairs at 2.77 Å and 2/3 at 5.16 Å", "energy_meV_per_magnetic_atom": -12.1}, {"order": "parallel spins", "energy_meV_per_magnetic_atom": 0}]}, "structure": {"cell": {"a": 11.031, "c": 11.993}, "sites": [["Cs", "2b", 0, 0, 0.25], ["Nb", "12i", 0.1912, 0.5187, 0.348], ["I", "4f", "1/3", "2/3", 0.5476], ["I", "6g", 0.715, 0, 0], ["I", "12i", 0.0221, 0.3651, 0.1589]], "relaxed_in": "r²SCAN+rVV10", "starting_structure": "a measured one from the Crystallography Open Database"}, "ground_state": {"method": "r²SCAN+rVV10", "program": "dft", "energy_above_hull_meV_per_atom": 0}, "notes_on_the_results": {"notes": ["By their coarse meshes of k-points, the list's energies can be several meV off.", "Spins are opposed in 2/3 of the Nb–Nb pairs at 2.77 Å and in 2/3 at 2.79 Å.", "This is the lowest state found from 44 collinear starts. The list's distances and energies, per Nb, are from rougher runs with fewer k-points, on the structure to which parallel spins first relaxed. With the two compared states relaxed and with the full k-points, this state lies 6.9 meV per Nb below parallel spins. The order that is lowest in the list has no final run to set against this one, so the pattern of the opposed spins is in doubt. The list leaves out further states, from −9.1 up. In the list, the state at 0 is a metal.", "Parallel spins gain 14.9 meV per Nb by a distortion that changes the crystal's symmetry, to which an opposed order led, and the comparison allows for that.", "In its magnetic order, a distortion strains the crystal by up to 0.3% and shifts atoms by up to 0.04 Å, which is averaged out in the structure that is given."]}}